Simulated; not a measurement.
{"material": "amorphous Si₇₈Ge₁₂Al₁₀ oxide", "family": "silicate glasses and oxynitrides", "design": {"base": "Si", "second": "Al", "second_percent": 10, "third": "Ge", "third_percent": 12, "fourth": null, "fourth_percent": 0, "nitrogen": 0}, "nominal_atomic_percent": {"Al": 3.39, "Ge": 4.07, "O": 66.1, "Si": 26.44}, "method": "One cell of this glass, which learned potentials quenched from the melt and DFT then relaxed. One cell's values scatter about the glass's. Springs kept the hot anions from pairing. So fast a quench leaves more disorder than a real glass has, and the composition may really crystallise or unmix. VASP then calculated the cells in r²SCAN+rVV10 at one k-point, without spin. A learned potential proposes how the ions follow a strain or a field, and directions in which it slides are pinned. That can leave one cell's modulus a fifth too high. The moduli are Voigt's averages, an upper bound. Neighbours are counted within 1.32 times the cation's usual distance to its three nearest anions, and their means are over the cations. The mean bond length averages each kind of bond's median. The formation energy is from the elements' crystals and molecules, with no correction. The electrons' responses are plain r²SCAN's. The spectrum is of independent electrons on a finer mesh, with the empty bands raised by HSE06's shift. Tauc's line is fitted where α is 30,000 to 200,000 per cm, and no gap is given where it ends well below the cells' lowest transitions. The index is at 633 nm, from ε∞ in a finite field, with that spectrum's dispersion.", "check_against_measurements": {"summary": "Against measurements on dense films and bulk glasses of oxides and oxynitrides, this method's mean error, and its root-mean-square error in a change, were: density 1% low and 5% (45 cases); Young's modulus 18% low and 21% (29 cases); index 1% high and 3% (34 cases); dielectric constant κ 3% low and 37% (76 cases); Tauc gap 13% low and 23% (31 cases, and 1 with no value). Over amorphous materials of all sorts, they were 1% high and 2% for 50 bond lengths, and 1% high and 13% for 53 coordination numbers. No formation energy or thermal conductivity was compared.", "properties": {"density": {"bar": "met", "least_change_taken_as_resolved": "12%"}, "Young's modulus": {"bar": "missed, with an error in a change of 21% (23% among films), against a bar of 11% and 64% for predicting no change", "least_change_taken_as_resolved": "26%"}, "refractive index": {"bar": "missed, with an error in a change of 4.1% among films, against a bar of 3.5% and 19% for predicting no change", "least_change_taken_as_resolved": "7%"}, "dielectric constant κ": {"bar": "missed, with an error in a change of 37% (45% among films), against a bar of 15% and 90% for predicting no change", "least_change_taken_as_resolved": "57%"}, "Tauc gap": {"bar": "missed, with an error in a change of 23%, against a bar of 9% and 39% for predicting no change", "least_change_taken_as_resolved": "26%"}, "mean bond length": {"bar": "missed, with an error in a change of 2.7% among films, against a bar of 2% and 22% for predicting no change", "least_change_taken_as_resolved": "4%"}, "mean coordination number": {"bar": "missed, with an error in a change of 13% (15% among films), against a bar of 10% and 69% for predicting no change", "least_change_taken_as_resolved": "17%"}}}, "atoms_in_the_cell": {"Al": 4, "Ge": 4, "O": 68, "Si": 27}, "density_g_per_cm3": 2.548, "youngs_modulus_gpa": 73.539, "mean_coordination": 4.0, "mean_bond_length_angstrom": 1.651, "formation_energy_ev_per_atom": -2.813, "static_dielectric_constant": 4.422, "refractive_index": 1.518, "tauc_gap_ev": 5.418, "bulk_modulus_gpa": 42.262, "shear_modulus_gpa": 30.388, "electronic_dielectric_constant": 2.275, "hse06_gap_between_levels_at_gamma_ev": 4.543, "failures": [], "structure_from_the_learned_potential": {"cubic_cell_side_angstrom": 11.413, "positions_angstrom": {"Al": [[4.368, 0.366, 2.542], [9.426, 7.764, 10.78], [2.045, 5.68, 4.908], [6.033, 0.564, 5.071]], "Ge": [[8.175, 3.826, 3.938], [7.068, 10.881, 2.298], [8.211, 2.179, 6.374], [7.408, 7.081, 1.313]], "O": [[4.295, 0.262, 4.508], [7.353, 7.759, 5.26], [9.153, 0.949, 7.141], [2.626, 7.241, 5.356], [3.087, 4.558, 5.764], [4.963, 0.709, 8.776], [10.837, 11.197, 8.931], [0.333, 9.807, 11.158], [6.48, 3.966, 3.493], [2.419, 1.27, 8.905], [8.866, 9.546, 6.975], [8.913, 3.768, 2.389], [8.25, 7.293, 2.841], [10.279, 5.436, 1.063], [3.137, 8.173, 7.759], [1.967, 5.82, 3.146], [9.843, 8.517, 0.961], [7.312, 11.009, 8.569], [5.064, 6.953, 6.37], [6.793, 8.676, 0.85], [3.886, 2.344, 6.985], [4.304, 4.078, 1.912], [8.775, 3.536, 11.135], [10.885, 6.858, 10.393], [5.963, 10.676, 10.718], [1.999, 10.291, 4.598], [2.374, 7.321, 10.071], [6.603, 8.615, 7.66], [4.132, 3.505, 10.724], [0.781, 7.353, 1.207], [6.671, 10.68, 6.005], [9.592, 9.009, 4.506], [6.285, 0.73, 3.285], [8.144, 6.678, 11.233], [8.44, 3.645, 7.291], [6.535, 1.901, 6.067], [2.79, 11.073, 2.282], [4.21, 9.285, 5.61], [4.447, 1.579, 1.305], [2.191, 2.735, 0.826], [10.988, 10.721, 6.268], [1.851, 3.674, 7.941], [2.625, 8.454, 2.731], [0.582, 2.684, 10.021], [6.548, 3.379, 0.89], [0.216, 1.708, 7.482], [9.941, 5.808, 7.274], [9.644, 9.056, 9.669], [0.452, 9.741, 2.401], [8.559, 5.109, 5.062], [11.009, 8.05, 6.402], [0.858, 9.058, 8.766], [3.279, 6.612, 0.995], [4.288, 4.577, 8.252], [6.169, 5.918, 1.699], [7.291, 9.667, 3.519], [7.014, 1.649, 10.274], [8.79, 2.385, 4.708], [7.36, 6.063, 7.232], [0.412, 5.627, 5.5], [3.186, 11.278, 6.872], [11.011, 2.975, 0.958], [6.47, 4.169, 9.794], [4.367, 8.629, 11.174], [1.017, 6.555, 7.925], [4.745, 6.103, 10.31], [5.306, 10.405, 1.744], [1.129, 4.921, 11.342]], "Si": [[3.796, 2.95, 0.827], [0.073, 6.096, 0.214], [3.656, 1.029, 7.894], [7.211, 3.173, 10.843], [6.593, 7.352, 6.639], [3.707, 7.152, 10.954], [11.318, 6.484, 6.736], [1.23, 2.338, 8.588], [8.162, 8.396, 4.027], [11.09, 9.752, 9.627], [2.241, 7.005, 2.152], [10.657, 0.409, 7.442], [4.893, 4.58, 9.745], [3.359, 10.633, 5.414], [5.896, 4.348, 2.022], [11.346, 8.984, 1.081], [5.538, 9.544, 0.338], [1.817, 7.775, 8.608], [10.143, 9.335, 6.017], [3.731, 7.875, 6.268], [1.967, 9.928, 3.003], [6.316, 0.349, 9.577], [9.698, 3.915, 1.019], [0.907, 3.295, 0.065], [7.355, 10.018, 7.287], [8.59, 5.15, 6.707], [3.286, 3.852, 7.166]]}}, "structure_relaxed_by_dft": {"cubic_cell_side_angstrom": 11.351, "positions_angstrom": {"Al": [[4.0, 0.373, 2.412], [9.337, 7.802, 10.622], [1.97, 5.656, 4.821], [6.185, 0.452, 4.981]], "Ge": [[8.151, 3.761, 3.952], [6.574, 10.082, 2.683], [8.21, 2.137, 6.346], [7.533, 7.123, 1.402]], "O": [[4.437, 0.179, 4.244], [7.616, 7.403, 5.565], [9.048, 0.883, 7.185], [2.594, 7.205, 5.248], [3.063, 4.561, 5.631], [4.991, 0.856, 8.705], [10.869, 11.245, 8.913], [0.314, 9.783, 11.146], [6.465, 3.947, 3.457], [2.411, 1.239, 8.694], [8.812, 9.47, 7.06], [8.911, 3.767, 2.407], [8.406, 7.172, 2.92], [10.164, 5.47, 1.034], [3.148, 8.197, 7.61], [1.878, 5.824, 3.062], [9.692, 8.47, 0.918], [7.215, 10.849, 8.648], [5.062, 6.88, 6.284], [6.878, 9.015, 1.147], [3.891, 2.369, 6.813], [4.323, 4.183, 1.824], [8.792, 3.577, 11.05], [10.755, 6.839, 10.271], [5.804, 10.834, 10.79], [2.021, 10.32, 4.564], [2.439, 7.361, 9.949], [6.554, 8.458, 7.744], [4.179, 3.42, 10.596], [0.725, 7.362, 1.146], [6.605, 10.527, 6.053], [9.256, 9.164, 4.508], [6.948, 0.251, 3.342], [7.885, 6.946, 11.09], [8.464, 3.536, 7.353], [6.546, 1.857, 5.92], [2.428, 11.119, 2.172], [4.247, 9.172, 5.391], [4.462, 1.634, 1.378], [2.23, 2.783, 0.801], [10.894, 10.685, 6.234], [1.881, 3.693, 7.846], [2.524, 8.496, 2.668], [0.638, 2.683, 9.926], [6.554, 3.473, 0.846], [0.18, 1.774, 7.366], [9.835, 5.84, 7.284], [9.612, 9.123, 9.585], [0.252, 9.641, 2.49], [8.458, 4.997, 5.145], [10.87, 8.012, 6.192], [0.892, 9.089, 8.709], [3.259, 6.673, 0.968], [4.313, 4.559, 8.124], [6.223, 6.021, 1.747], [6.628, 8.794, 3.778], [7.071, 1.672, 10.231], [8.846, 2.337, 4.699], [7.211, 5.816, 7.428], [0.356, 5.572, 5.454], [3.436, 11.215, 6.717], [11.002, 2.995, 0.957], [6.497, 4.147, 9.66], [4.599, 8.482, 11.05], [0.996, 6.613, 7.822], [4.734, 6.002, 10.243], [4.976, 10.272, 1.819], [1.108, 4.949, 11.239]], "Si": [[3.831, 3.001, 0.796], [0.024, 6.099, 0.162], [3.713, 1.076, 7.751], [7.239, 3.209, 10.752], [6.563, 7.145, 6.785], [3.74, 7.094, 10.848], [11.202, 6.476, 6.661], [1.238, 2.353, 8.463], [8.056, 8.105, 4.218], [11.072, 9.786, 9.584], [2.18, 7.025, 2.098], [10.596, 0.448, 7.41], [4.915, 4.516, 9.615], [3.467, 10.558, 5.265], [5.918, 4.426, 1.999], [11.196, 8.939, 1.095], [5.481, 9.601, 0.345], [1.844, 7.807, 8.493], [9.997, 9.336, 5.988], [3.737, 7.81, 6.135], [1.782, 9.916, 2.996], [6.288, 0.431, 9.552], [9.677, 3.912, 1.029], [0.935, 3.312, 0.026], [7.283, 9.878, 7.354], [8.513, 5.06, 6.792], [3.293, 3.872, 7.034]]}}, "run_times": ["melt and quench on the learned potential PET-MAD-S 1.6 (with VASP's single points, to correct its pressure), 6 runs (98 to 103 atoms): 6,969 to 9,089 s each on 4 vCPUs (AMD EPYC).", "r²SCAN+rVV10 relaxation in VASP, 6 runs (98 to 103 atoms): 753 to 32,972 s each on 16 vCPUs (AMD EPYC, Intel Xeon).", "r²SCAN response to a field in VASP, 4 runs (98 to 103 atoms): 988 to 2,017 s each on 16 vCPUs (AMD EPYC, Intel Xeon).", "r²SCAN response to a field in VASP (again, by damped steps, as the Born charges had missed their sum rule), 2 runs (100 to 103 atoms): 1,778 to 2,404 s each on 16 vCPUs (AMD EPYC).", "r²SCAN+rVV10 force constants in VASP, 3 runs (100 to 103 atoms): 1,055 to 1,349 s each on 16 vCPUs (AMD EPYC, Intel Xeon).", "r²SCAN+rVV10 elastic constants in VASP, 5 runs (98 to 103 atoms): 1,259 to 3,485 s each on 16 vCPUs (AMD EPYC, Intel Xeon).", "HSE06 levels in VASP, 4 runs (98 to 103 atoms): 169 to 257 s each on 16 vCPUs (AMD EPYC).", "r²SCAN optical spectrum in VASP, 4 runs (98 to 103 atoms): 501 to 720 s each on 16 vCPUs (AMD EPYC, Intel Xeon).", "r²SCAN response to a field in VASP (again, by damped steps, as the Born charges had missed their sum rule), with no result: 4,020 s on 16 vCPUs (AMD EPYC)."]}